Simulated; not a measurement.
{"material": "amorphous InPO₄ on GaN", "family": "amorphous insulators on GaN and silicon carbide", "design": {"channel": "GaN", "host": "P", "guest": "In", "share": 0.5, "nitrogen": 0}, "what": "band alignment of amorphous InPO₄ on GaN(0001)", "method": "The line-up is the mean of 10 stacks in r²SCAN, and the insulator's edges are the median of 6 vibrating cells in dielectric-dependent PBE0. All were quenched with the learned potential PET-MAD. The channel's edges are HSE06's, with spin–orbit coupling. The code is our DFT code, but for the channel's lattice and spin–orbit shift and the permittivity, which are VASP's. The interfaces are abrupt, with no interlayer. A stack has a gap if r²SCAN gives it over 0.3 eV at its one k-point. The others are averaged in, and the barriers are unsound if they are the majority. The optical permittivity is from r²SCAN in VASP.", "check_against_measurements": {"summary": "Barriers for holes were compared with 18 photoemission values from three groups, mostly of simple oxides on GaN. A change of insulator within one group's values was 0.63 eV off, against 1.03 eV for predicting no change, but among the metal oxides alone it was hardly better than predicting no change. Barriers for electrons failed the same check (1.6 eV off, no better than no change), and oxynitrides, the interface's own dipole and the other properties are unchecked.", "properties": {"barrier for holes": {"bar": "missed, with an error in a change of 0.63 eV, where 0.5 was allowed and predicting no change gives 1.03", "least_change_taken_as_resolved": "0.65 eV"}}, "failed": {"barrier for electrons": "an error in a change of 1.63 eV, against a bar of 0.50 and 1.60 for predicting no change"}}, "known_limit": "Against 12 measured cases on GaN and SiC, ten of this method's conduction edges were within about 0.8 eV, as often high as low. MgO's was about 3 eV too low, and that of an oxide of Al and Ti 1.5 eV too high. So a change in the barrier for electrons between insulators was no better than predicting none.", "caveats": ["By our own rule, a cell is partly crystallised if its cations' strongest Bragg peak is over half a perfect crystal's. Glassy ones have 0.15 to 0.4 of it, and some lie between.", "The hybrid's gaps of these glasses can miss those of real films by about 2 eV either way. Silica's is 9.9 eV against a measured 8.9 (Afanas'ev and Stesmans, 2000), and MgO's barriers on GaN are 2.3 eV for holes and 0.1 for electrons, against a measured 1.2 and 2.8 (Supardan and colleagues, 2019)."], "percent_of_stacks_with_a_gap": 90.0, "channel_gap_ev": 3.154, "values": {"electron_barrier_ev": 0.87, "hole_barrier_ev": 1.969, "insulator_gap_ev": 5.993, "density_g_cm3": 3.794, "optical_permittivity": 2.594}, "standard_errors_of_sampling": {"electron_barrier_ev": 0.133, "hole_barrier_ev": 0.176, "insulator_gap_ev": 0.116, "density_g_cm3": 0.093, "optical_permittivity": 0.048}, "partly_crystallised_but_counted_with_the_rest": {"stacks": "0 of 10", "cells_of_the_glass": "0 of 6"}, "definitions": "The barrier for holes is the channel's valence edge less the insulator's, and that for electrons is the insulator's conduction edge less the channel's. By our own rule, the glass's valence edge passes over one filled level for every 20 anions, which in oxides usually puts it 0.2 to 0.7 eV under the highest, and with nitrogen can put it further. Its conduction edge passes over up to as many empty levels that are spread over fewer than ten atoms.", "run_times": ["r²SCAN and HSE06 on the channel's crystal in our DFT code (4 atoms): 11 s on 16 vCPUs (Intel Xeon).", "melt, quench and vibrations of the glass with PET-MAD, 6 runs (114 atoms): 2,423 to 3,246 s each on 4 vCPUs (AMD EPYC).", "r²SCAN relaxation of the glass in our DFT code, 6 runs (114 atoms): 296 to 1,104 s each on 16 vCPUs (AMD EPYC, Intel Xeon).", "levels of the glass in our DFT code, once with HSE06 and twice with dielectric-dependent PBE0, 6 runs (114 atoms): 406 to 726 s each on 16 vCPUs (AMD EPYC, Intel Xeon).", "melt and quench of the insulator on the channel with PET-MAD, 10 runs (297 atoms): 1,198 to 2,196 s each on 16 vCPUs (AMD EPYC).", "r²SCAN relaxation of the stack in our DFT code, 10 runs (387 atoms): 437 to 771 s each on 16 vCPUs (AMD EPYC)."]}